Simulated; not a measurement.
{"formula": "LuAg2", "space_group": "I4/mmm", "property": "relaxed structure and ground state", "method": {"name": "PBE", "program": "dft", "in_general": "The crystal is relaxed with density functional theory in a plane-wave PAW code, using PBE, a GGA functional, with spin. DFT starts from a learned potential's guess (PET-MAD or PET-OMat) where that lies near the starting structure, and from the starting structure too where the guess goes far. A few collinear magnetic orders are tried wherever a moment survives, and the relaxation keeps the starting symmetry unless such an order lowers it. All this is at 0 K, for perfectly ordered crystals, without zero-point energy, spin–orbit coupling, a Hubbard U or long-range dispersion forces."}, "structure": {"cell": {"a": 3.676, "c": 9.183}, "sites": [["Lu", "2a", 0, 0, 0], ["Ag", "4e", 0, 0, 0.3313]], "relaxed_in": "PBE", "starting_structure": "a calculated one from the Materials Project", "before_relaxation": {"space_group": "I4/mmm", "cell": {"a": 3.638, "c": 9.055}, "sites": [["Lu", "2a", 0, 0, 0], ["Ag", "4e", 0, 0, 0.3316]]}}, "values": {"volume_Å3_per_atom": 20.68, "density_g_per_cm3": 10.46, "formation_energy_eV_per_atom": -0.326, "band_gap_eV": 0.0, "magnetic_order": "none"}, "notes_on_the_results": {"notes": ["Relaxed LuAg₂: space group I4/mmm, 3 atoms in the primitive cell, 20.68 Å³ per atom, 10.46 g/cm³", "Neighbours: Lu has 10 Ag (8 at 3.03 and 2 at 3.04 Å). Ag has 5 Ag (4 at 3.00 and 1 at 3.10 Å) and 5 Lu (4 at 3.03 and 1 at 3.04 Å). The shortest Lu–Lu distance is 3.68 Å.", "Formation energy: −0.326 eV per atom, from hcp Lu (space group P6_3/mmc) and fcc Ag (space group Fm-3m).", "Magnetism: no moments. No lower state came from starting with parallel spins.", "Band gap (PBE): none, so it is a metal. The density of states at the Fermi level, averaged over about 0.1 eV, is 0.35 per eV per atom."]}, "run_times": {"this_calculation": ["PBE single point, 4 runs (3 atoms): from 4 s (512 k-points, light settings) to 6 s (512 k-points, spin-polarised, light settings) on 4 vCPUs (AMD EPYC), summing to 21 s.", "PBE relaxation, 2 runs (3 atoms): 8 s (600 k-points, 5 steps) and 19 s (3,888 k-points, 6 steps) on 4 vCPUs (AMD EPYC).", "PBE single point with band energies (3 atoms, 864 k-points, bands at 336 k-points): 10 s on 4 vCPUs (AMD EPYC).", "Together these used 3.9 vCPU-minutes."]}}